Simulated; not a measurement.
{"material": "amorphous SiO₂/largely crystalline HfO₂ with an oxide layer of Th", "family": "dipole layers between amorphous silica and largely crystalline hafnia", "design": {"dopant": "Th", "codopant": null, "share": 50}, "added_cations_1e14_per_cm2": {"Th": 7.26}, "method": "Learned potentials made this structure. NEP89 quenched the two films, and PET-MAD relaxed them, and then, with every mass set to 25 u, melted the middle of the stack at 5000 K, held it at 3200 K for 4.5 ps, cooled it to 1400 K in 9 ps and then to 100 K, and relaxed it. r²SCAN at 500 eV (PAW, Γ point, dipole correction) then relaxed it for up to 12 steps, towards 0.12 eV/Å. Atoms tagged 0 stayed where the potentials put them, and those tagged 2 moved as one body. The undoped stacks' and crystalline oxides' values were calculated beforehand in the DFT code, with the same PAW files. A threshold shift is the vacuum step of a blank, which is the same stack with a layer of HfO₂, less this stack's.", "check_against_measurements": "This method missed its check: for six elements, differences between mean shifts were 0.32 V off, where 0.25 was allowed and predicting no change gives 0.44. That supports a large change's direction, and not its size. The other quantities are unchecked. No measured shift was compared for Th.", "limits": "There is no silicon channel, gate metal or fixed charge, and the layer was put at the interface by hand. The potentials have no explicit long-range electrostatics. PET-MAD's energies favour large dipoles more than r²SCAN's do, so it probably exaggerates differences between layers. The slab's free faces can set its gap. The melt's height is fixed by an assumed volume for each oxide, which the added thickness mostly repeats.", "note": "This is one small glass. Its step scatters from glass to glass by 0.6 to 1.2 V, depending on the layer, so only the mean of many is a prediction. A state's shares are as the DFT code divides it among the atoms, and another division would give other shares.", "zero_of_the_shifts": "The blank only adds HfO₂ to HfO₂, which should shift nothing, yet its vacuum step lies 0.26 ± 0.05 V from that of the stack with no layer, for an unknown cause. So the zero of these shifts is unsure by about that much, and those from the blank were mostly more negative than the measured ones.", "threshold_shift_of_all_cells_V": {"mean": -0.469, "standard_error": 0.066, "cells": 127, "mean_from_the_stack_with_no_layer": -0.197}, "r2SCAN": {"vacuum_step_hafnia_less_silica_eV": -1.101, "slab_gap_eV": 4.412, "highest_filled_state_shares": {"Si": 0.0, "O": 0.95, "Hf": 0.04, "Th": 0.01}, "lowest_empty_state_shares": {"Si": 0.0, "O": 0.4, "Hf": 0.57, "Th": 0.03}, "threshold_shift_V": -0.407, "largest_force_left_eV_per_angstrom": 0.364, "dopants": {"Th": {"effective_coordination_number": 5.66, "oxygen_bond_angstrom": 2.346, "share_of_its_oxygens_on_Si": 0.35, "share_of_its_oxygens_on_Hf": 0.62}}, "Si_O_Si_bridges": 42, "oxygens_on_one_Si": 12, "O_O_bonds": 0}, "structure_from_the_learned_potentials": {"cell_angstrom": [10.5, 10.5, 30.0], "elements": "Si O O O O O O Si O Si O O Si O Si Si O O O O O O O Si O Si Si Si O Si O O Si O Si O O O Si Si O O O O O O Si Si O O O O O O Si Si O O O O O Si Si O O O O Si O Si O Si O Hf Hf O Hf Hf Hf O O Hf Hf O O Hf Hf O Hf O O O O O O O Hf O Hf Hf O O O Hf O O O O O O Hf O O Hf O O O Hf O O O Hf O O O Hf O Hf O O O O O O O Hf Hf O Hf Hf O O O O O Th Th O O O O Th O O O Th Th Th O O O O O Th O O O Th", "tags": "000101010101000101100110101010011100000101101001111000110010110010111110122221212221221211212122211112212211221111111222222112211121212112212111111111111111111111111111", "positions_angstrom": [[4.192, 7.309, 6.429], [10.113, 2.678, 7.105], [5.676, 0.878, 5.307], [4.986, 2.682, 13.326], [7.445, 2.252, 6.812], [3.982, 7.711, 14.014], [2.158, 2.069, 6.583], [6.176, 9.325, 11.354], [2.629, 6.923, 6.201], [4.524, 4.179, 13.786], [1.363, 6.406, 8.529], [4.355, 4.963, 12.353], [7.486, 5.762, 8.763], [6.693, 7.176, 8.65], [5.198, 10.013, 6.126], [8.424, 0.308, 9.97], [8.448, 8.192, 6.562], [7.743, 5.043, 10.189], [2.599, 9.728, 19.097], [10.499, 6.681, 6.162], [5.989, 3.708, 5.439], [3.37, 0.924, 11.381], [9.179, 5.295, 12.39], [3.377, 1.341, 7.379], [7.818, 3.264, 17.364], [1.363, 6.176, 6.902], [10.252, 1.802, 11.76], [5.959, 2.256, 6.189], [7.013, 0.183, 10.873], [1.162, 3.162, 7.265], [6.44, 9.789, 7.147], [9.065, 2.92, 11.369], [1.286, 4.996, 9.478], [10.324, 4.807, 10.05], [8.837, 1.728, 7.41], [5.156, 6.067, 6.069], [8.263, 9.516, 8.965], [6.666, 4.734, 7.809], [5.213, 7.354, 9.267], [3.876, 4.824, 10.836], [4.788, 8.552, 5.523], [3.24, 0.127, 14.052], [4.774, 5.922, 9.97], [4.737, 2.256, 7.289], [9.593, 0.422, 11.088], [1.644, 3.34, 8.82], [6.424, 5.077, 6.215], [2.276, 9.987, 15.291], [3.368, 9.455, 16.385], [5.171, 9.992, 12.509], [6.247, 9.612, 17.575], [8.926, 6.031, 8.08], [8.643, 1.626, 9.017], [3.774, 10.405, 6.795], [3.51, 10.299, 12.474], [9.056, 4.522, 11.016], [4.245, 7.67, 8.026], [7.83, 5.786, 5.714], [5.237, 8.639, 10.249], [1.404, 4.589, 6.578], [2.338, 5.296, 10.63], [2.52, 7.907, 13.386], [8.938, 6.659, 6.569], [8.978, 0.225, 6.797], [10.258, 1.748, 13.368], [2.813, 1.052, 8.876], [3.744, 3.238, 10.374], [2.69, 1.943, 10.296], [1.185, 2.097, 11.009], [7.826, 8.388, 13.517], [6.991, 7.554, 14.641], [8.029, 9.513, 7.355], [1.032, 1.653, 20.799], [9.768, 1.601, 24.267], [4.521, 9.435, 23.166], [1.022, 7.996, 24.69], [6.27, 1.6, 24.267], [9.768, 0.558, 20.521], [9.768, 6.851, 24.265], [0.928, 6.288, 16.242], [2.77, 8.318, 22.873], [8.018, 9.438, 23.169], [2.77, 6.847, 24.263], [2.527, 7.069, 18.778], [1.016, 5.555, 24.632], [1.02, 4.184, 23.164], [6.326, 5.95, 20.539], [8.014, 5.557, 24.639], [2.796, 5.863, 20.571], [1.594, 8.697, 14.525], [8.021, 2.75, 24.693], [2.797, 2.02, 19.023], [6.27, 3.07, 22.877], [5.743, 4.75, 14.703], [8.021, 7.999, 24.693], [4.519, 7.996, 24.691], [8.018, 4.187, 23.167], [10.158, 7.028, 18.777], [6.985, 1.304, 16.866], [6.262, 0.611, 20.628], [8.114, 7.025, 20.528], [2.77, 3.068, 22.872], [4.518, 2.746, 24.691], [1.057, 3.116, 19.331], [8.015, 0.308, 24.641], [9.758, 0.348, 22.682], [5.755, 0.765, 15.364], [6.339, 7.044, 18.738], [1.022, 2.746, 24.691], [2.765, 0.343, 22.681], [9.79, 5.897, 20.609], [9.678, 4.526, 19.095], [0.988, 9.68, 21.098], [2.817, 0.611, 20.553], [6.284, 1.744, 18.854], [6.328, 4.448, 19.186], [4.637, 6.834, 16.733], [1.02, 9.434, 23.165], [9.768, 8.322, 22.878], [6.265, 0.347, 22.681], [1.016, 0.305, 24.634], [4.52, 4.185, 23.164], [2.766, 5.593, 22.68], [10.018, 9.678, 19.019], [7.856, 9.747, 20.627], [6.27, 6.848, 24.266], [6.264, 5.596, 22.679], [8.049, 3.179, 19.424], [0.886, 3.649, 17.287], [4.512, 6.971, 20.555], [4.52, 0.305, 24.637], [1.02, 4.426, 20.965], [6.271, 8.321, 22.878], [8.009, 1.754, 20.874], [9.757, 5.597, 22.68], [4.49, 3.234, 19.306], [1.068, 8.42, 19.484], [9.769, 3.072, 22.878], [2.77, 1.598, 24.264], [9.992, 5.313, 17.188], [4.519, 5.554, 24.636], [7.144, 8.221, 12.004], [8.056, 4.515, 21.059], [2.785, 4.519, 19.041], [4.47, 4.467, 20.999], [4.412, 8.385, 18.609], [10.066, 2.005, 15.702], [7.497, 9.944, 13.864], [1.057, 7.0, 20.944], [9.624, 4.437, 15.418], [1.732, 6.582, 13.007], [10.345, 6.176, 14.001], [8.681, 0.423, 16.853], [1.216, 0.543, 15.823], [7.871, 2.205, 15.078], [6.451, 5.268, 16.707], [5.328, 8.978, 15.225], [6.773, 1.521, 13.415], [4.673, 9.746, 20.811], [4.557, 1.784, 20.807], [3.165, 4.305, 14.676], [9.364, 8.041, 13.515], [8.359, 6.503, 16.965], [2.9, 5.212, 16.681], [2.693, 8.954, 12.117], [4.649, 3.836, 17.305], [9.783, 2.005, 19.042], [8.189, 8.4, 18.502]]}, "structure_after_r2SCAN": {"cell_angstrom": [10.5, 10.5, 30.0], "elements": "Si O O O O O O Si O Si O O Si O Si Si O O O O O O O Si O Si Si Si O Si O O Si O Si O O O Si Si O O O O O O Si Si O O O O O O Si Si O O O O O Si Si O O O O Si O Si O Si O Hf Hf O Hf Hf Hf O O Hf Hf O O Hf Hf O Hf O O O O O O O Hf O Hf Hf O O O Hf O O O O O O Hf O O Hf O O O Hf O O O Hf O O O Hf O Hf O O O O O O O Hf Hf O Hf Hf O O O O O Th Th O O O O Th O O O Th Th Th O O O O O Th O O O Th", "tags": "000101010101000101100110101010011100000101101001111000110010110010111110122221212221221211212122211112212211221111111222222112211121212112212111111111111111111111111111", "positions_angstrom": [[4.192, 7.309, 6.429], [10.113, 2.678, 7.105], [5.676, 0.878, 5.307], [5.387, 2.612, 13.165], [7.445, 2.252, 6.812], [4.254, 7.58, 14.047], [2.158, 2.069, 6.583], [6.262, 9.35, 11.241], [2.629, 6.923, 6.201], [4.893, 4.091, 13.613], [1.363, 6.406, 8.529], [4.518, 4.892, 12.238], [7.486, 5.762, 8.763], [6.693, 7.176, 8.65], [5.198, 10.013, 6.126], [8.471, 0.312, 9.947], [8.448, 8.192, 6.562], [7.79, 5.057, 10.207], [3.386, 9.91, 18.92], [10.499, 6.681, 6.162], [5.989, 3.708, 5.439], [3.548, 0.897, 11.319], [9.323, 5.306, 12.431], [3.377, 1.341, 7.379], [8.642, 3.283, 17.219], [1.363, 6.176, 6.902], [10.349, 1.798, 11.746], [5.959, 2.256, 6.189], [7.049, 0.24, 10.796], [1.162, 3.162, 7.265], [6.44, 9.789, 7.147], [9.155, 2.936, 11.381], [1.318, 4.988, 9.475], [10.355, 4.824, 10.042], [8.837, 1.728, 7.41], [5.156, 6.067, 6.069], [8.263, 9.516, 8.965], [6.666, 4.734, 7.809], [5.213, 7.354, 9.267], [3.929, 4.788, 10.768], [4.788, 8.552, 5.523], [3.499, 0.309, 13.98], [4.785, 5.915, 9.912], [4.737, 2.256, 7.289], [9.646, 0.441, 11.058], [1.644, 3.34, 8.82], [6.424, 5.077, 6.215], [2.746, 10.107, 15.291], [3.986, 9.487, 16.183], [5.386, 9.953, 12.501], [6.977, 9.894, 17.744], [8.926, 6.031, 8.08], [8.643, 1.626, 9.017], [3.774, 10.405, 6.795], [3.749, 10.334, 12.467], [9.122, 4.559, 11.044], [4.245, 7.67, 8.026], [7.83, 5.786, 5.714], [5.241, 8.677, 10.201], [1.404, 4.589, 6.578], [2.382, 5.254, 10.63], [2.784, 7.926, 13.451], [8.938, 6.659, 6.569], [8.978, 0.225, 6.797], [10.349, 1.725, 13.349], [2.813, 1.052, 8.876], [3.808, 3.215, 10.287], [2.785, 1.91, 10.301], [1.292, 2.065, 11.023], [8.288, 8.417, 13.033], [7.826, 7.428, 14.267], [8.029, 9.513, 7.355], [1.827, 1.836, 20.564], [10.583, 1.762, 24.051], [5.335, 9.595, 22.95], [1.836, 8.156, 24.474], [7.084, 1.76, 24.052], [10.573, 0.713, 20.305], [10.583, 7.011, 24.05], [1.649, 6.371, 15.978], [3.585, 8.478, 22.658], [8.833, 9.598, 22.953], [3.584, 7.008, 24.047], [3.318, 7.236, 18.568], [1.83, 5.715, 24.417], [1.834, 4.344, 22.948], [7.126, 6.109, 20.341], [8.829, 5.718, 24.424], [3.579, 5.993, 20.339], [1.964, 8.813, 14.594], [8.835, 2.91, 24.477], [3.612, 2.198, 18.8], [7.084, 3.23, 22.662], [6.128, 4.818, 14.392], [8.835, 8.159, 24.478], [5.333, 8.156, 24.476], [8.832, 4.348, 22.951], [10.967, 7.173, 18.562], [7.465, 1.284, 16.746], [7.052, 0.744, 20.413], [8.963, 7.16, 20.37], [3.584, 3.228, 22.656], [5.332, 2.907, 24.476], [1.862, 3.275, 19.075], [8.829, 0.468, 24.426], [10.572, 0.508, 22.466], [6.322, 0.546, 15.263], [7.105, 7.392, 18.759], [1.836, 2.906, 24.475], [3.579, 0.504, 22.465], [10.606, 6.051, 20.425], [10.479, 4.664, 18.935], [1.783, 9.856, 20.89], [3.61, 0.81, 20.351], [6.999, 1.975, 18.7], [7.175, 4.665, 18.92], [5.635, 6.956, 16.488], [1.834, 9.594, 22.949], [10.582, 8.482, 22.662], [7.079, 0.507, 22.466], [1.83, 0.465, 24.419], [5.334, 4.345, 22.949], [3.58, 5.754, 22.464], [10.809, 9.829, 18.817], [8.692, 9.899, 20.502], [7.084, 7.008, 24.05], [7.078, 5.757, 22.464], [8.842, 3.333, 19.243], [1.542, 3.821, 17.042], [5.254, 7.112, 20.427], [5.334, 0.465, 24.421], [1.859, 4.576, 20.734], [7.085, 8.481, 22.662], [8.795, 1.899, 20.655], [10.571, 5.758, 22.465], [5.315, 3.406, 19.063], [1.862, 8.587, 19.284], [10.583, 3.232, 22.662], [3.584, 1.758, 24.049], [10.776, 5.562, 17.081], [5.333, 5.714, 24.42], [7.302, 8.219, 11.705], [8.85, 4.659, 20.866], [3.589, 4.691, 18.733], [5.276, 4.61, 20.757], [5.203, 8.554, 18.555], [10.502, 2.184, 15.746], [7.852, 9.882, 13.55], [1.862, 7.172, 20.75], [9.928, 4.706, 15.389], [1.928, 6.642, 13.068], [10.439, 6.486, 13.94], [9.241, 0.526, 16.656], [1.699, 0.668, 15.878], [8.154, 2.415, 15.045], [7.425, 5.041, 16.198], [5.871, 8.729, 15.026], [7.238, 1.511, 13.322], [5.461, 9.898, 20.64], [5.359, 1.945, 20.604], [3.611, 4.156, 14.607], [9.832, 8.239, 12.721], [9.044, 6.691, 16.827], [3.718, 5.43, 16.391], [2.976, 8.946, 12.177], [5.518, 3.966, 17.026], [10.582, 2.136, 18.793], [8.941, 8.558, 18.361]]}, "run_times": ["melt and quench of 2 cells with the learned potential PET-MAD, 64 runs (168 atoms): 2,776 to 5,001 s each on 4 vCPUs (AMD EPYC, Intel Xeon).", "r²SCAN relaxation, 127 runs (168 atoms): 162 to 802 s each on 16 vCPUs (AMD EPYC, Intel Xeon).", "HSE06 single point, 4 runs (168 atoms): 509 to 933 s each on 16 vCPUs (AMD EPYC, Intel Xeon)."]}